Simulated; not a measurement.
{"formula": "CuCr3O8", "space_group": "C2/m", "property": "infrared spectrum", "method": {"name": "r²SCAN+U (U = 1 eV on Cr), from the harmonic vibrations at Γ and the Born charges, with those charges from Berry phases, and with the electronic permittivity in PBEsol+U (U = 2.8 eV on Cr)", "program": "dft", "known_error": "In our tests of r²SCAN on 200 measured infrared and Raman lines of 41 crystals, half of the frequencies were within 1.6% and nine in ten within 7%, soft ones worst, but no intensity was compared with a measurement; none of those tests was on a magnet."}, "notes": ["By symmetry, the optical modes are 9Ag + 6Bg, seen in Raman spectra alone; and 7Au + 11Bu, seen in infrared spectra alone.", "Only a few kinds of bond are examined in naming a mode's motion, so it may also stretch others.", "The lines are at their harmonic, transverse frequencies. Stability away from Γ wasn't calculated. Intensities are areas, averaged over directions and for a mole of the formula as it's written. A relative one has the largest as 100, and is null where symmetry forbids the line. Brackets give the direction of the field that is absorbed. Only the main shares of the kinetic energy are given.", "The remaining notes are on the crystal's structure and ground state.", "r²SCAN binds monovalent Cu in oxides too weakly against divalent Cu and the metal, by about 0.1 eV for each Cu atom in our test against measurement. So it makes Cu₂O unstable against CuO and Cu, though the real one is stable.", "In our tests on oxides, the gap in r²SCAN with a U missed measured ones by 0.5 eV on average, and was about as often too wide as too narrow.", "r²SCAN+U can choose the wrong magnetic order, or give one to a crystal that really has none."], "caution": "Some of these results are doubtful; see the notes after them.", "structure": {"cell": {"a": 8.155, "b": 5.496, "c": 6.291, "beta": 92.81}, "sites": [["Cu", "2a", 0, 0, 0], ["Cr", "2c", 0, 0, 0.5], ["Cr", "4i", 0.3535, 0, 0.2625], ["O", "4i", 0.2377, 0, 0.0469], ["O", "4i", 0.2351, 0, 0.4656], ["O", "8j", 0.0294, 0.2446, 0.7308]], "relaxed_in": "r²SCAN+U (U = 1 eV on Cr)", "starting_structure": "a calculated one from the Alexandria database"}, "values": {"infrared_active_lines": 18, "strongest_line_cm-1": 746, "its_intensity_km_per_mol": 4677, "total_intensity_km_per_mol": 14790, "highest_polar_longitudinal_frequency_cm-1": 960, "lines": [{"frequency_cm-1": 100, "symmetry": "Au (∥ b)", "relative_intensity": 0, "raman_active": false, "kinetic_energy": "Cu 80%"}, {"frequency_cm-1": 125, "symmetry": "Bg", "relative_intensity": null, "raman_active": true, "kinetic_energy": "O 77%, Cr 23%"}, {"frequency_cm-1": 149, "symmetry": "Bu (⊥ b)", "relative_intensity": 0, "raman_active": false, "kinetic_energy": "Cu 71%, Cr 16%"}, {"frequency_cm-1": 155, "symmetry": "Ag", "relative_intensity": null, "raman_active": true, "kinetic_energy": "O 56%, Cr 44%"}, {"frequency_cm-1": 162, "symmetry": "Bu (⊥ b)", "relative_intensity": 0, "raman_active": false, "kinetic_energy": "Cu 57%, O 30%"}, {"frequency_cm-1": 179, "symmetry": "Bg", "relative_intensity": null, "raman_active": true, "kinetic_energy": "O 83%, Cr 17%"}, {"frequency_cm-1": 209, "symmetry": "Au (∥ b)", "relative_intensity": 0, "raman_active": false, "kinetic_energy": "O 94%"}, {"frequency_cm-1": 210, "symmetry": "Ag", "relative_intensity": null, "raman_active": true, "kinetic_energy": "Cr 51%, O 49%"}, {"frequency_cm-1": 247, "symmetry": "Au (∥ b)", "relative_intensity": 0, "raman_active": false, "kinetic_energy": "O 98%"}, {"frequency_cm-1": 254, "symmetry": "Bu (⊥ b)", "relative_intensity": 7, "raman_active": false, "kinetic_energy": "Cr 51%, O 34%, Cu 15%"}, {"frequency_cm-1": 268, "symmetry": "Bg", "relative_intensity": null, "raman_active": true, "kinetic_energy": "O 95%"}, {"frequency_cm-1": 279, "symmetry": "Bu (⊥ b)", "relative_intensity": 2, "raman_active": false, "kinetic_energy": "Cr 56%, O 33%"}, {"frequency_cm-1": 298, "symmetry": "Au (∥ b)", "relative_intensity": 10, "raman_active": false, "kinetic_energy": "Cr 57%, O 42%"}, {"frequency_cm-1": 345, "symmetry": "Ag", "relative_intensity": null, "raman_active": true, "kinetic_energy": "O 88%"}, {"frequency_cm-1": 364, "symmetry": "Ag", "relative_intensity": null, "raman_active": true, "kinetic_energy": "O 88%"}, {"frequency_cm-1": 369, "symmetry": "Au (∥ b)", "relative_intensity": 0, "raman_active": false, "kinetic_energy": "O 79%, Cr 21%"}, {"frequency_cm-1": 369, "symmetry": "Bu (⊥ b)", "relative_intensity": 5, "raman_active": false, "kinetic_energy": "O 66%, Cr 34%"}, {"frequency_cm-1": 399, "symmetry": "Bu (⊥ b)", "relative_intensity": 2, "raman_active": false, "kinetic_energy": "O 67%, Cr 25%"}, {"frequency_cm-1": 399, "symmetry": "Bg", "relative_intensity": null, "raman_active": true, "kinetic_energy": "O 99%"}, {"frequency_cm-1": 404, "symmetry": "Bg", "relative_intensity": null, "raman_active": true, "kinetic_energy": "O 79%, Cr 21%"}, {"frequency_cm-1": 414, "symmetry": "Ag", "relative_intensity": null, "raman_active": true, "kinetic_energy": "O 90%"}, {"frequency_cm-1": 417, "symmetry": "Au (∥ b)", "relative_intensity": 13, "raman_active": false, "kinetic_energy": "O 79%, Cr 21%"}, {"frequency_cm-1": 427, "symmetry": "Bu (⊥ b)", "relative_intensity": 13, "raman_active": false, "kinetic_energy": "O 75%, Cr 24%"}, {"frequency_cm-1": 448, "symmetry": "Ag", "relative_intensity": null, "raman_active": true, "kinetic_energy": "O 90%"}, {"frequency_cm-1": 462, "symmetry": "Bu (⊥ b)", "relative_intensity": 21, "raman_active": false, "kinetic_energy": "O 71%, Cr 29%"}, {"frequency_cm-1": 746, "symmetry": "Bu (⊥ b)", "relative_intensity": 100, "raman_active": false, "kinetic_energy": "O 97%", "motion": "stretches Cr–O"}, {"frequency_cm-1": 757, "symmetry": "Au (∥ b)", "relative_intensity": 87, "raman_active": false, "kinetic_energy": "O 62%, Cr 37%", "motion": "stretches Cr–O"}, {"frequency_cm-1": 765, "symmetry": "Bg", "relative_intensity": null, "raman_active": true, "kinetic_energy": "O 67%, Cr 33%", "motion": "stretches Cr–O"}, {"frequency_cm-1": 801, "symmetry": "Ag", "relative_intensity": null, "raman_active": true, "kinetic_energy": "O 90%", "motion": "stretches Cr–O"}, {"frequency_cm-1": 841, "symmetry": "Bu (⊥ b)", "relative_intensity": 41, "raman_active": false, "kinetic_energy": "O 70%, Cr 30%", "motion": "stretches Cr–O"}, {"frequency_cm-1": 906, "symmetry": "Ag", "relative_intensity": null, "raman_active": true, "kinetic_energy": "O 80%, Cr 20%", "motion": "stretches Cr–O"}, {"frequency_cm-1": 939, "symmetry": "Bu (⊥ b)", "relative_intensity": 14, "raman_active": false, "kinetic_energy": "O 71%, Cr 29%", "motion": "stretches Cr–O"}, {"frequency_cm-1": 949, "symmetry": "Ag", "relative_intensity": null, "raman_active": true, "kinetic_energy": "O 69%, Cr 31%", "motion": "stretches Cr–O"}]}, "ground_state": {"method": "r²SCAN+U", "program": "dft", "energy_above_hull_meV_per_atom": 41, "magnetic_order": "ferromagnetic"}, "notes_on_the_results": {"notes": ["HSE06 gave no electronic permittivity. The electrons, or their response, did not reach self-consistency. So PBEsol stood in for HSE06, with a U of 2.8 eV on Cr. In our tests PBEsol+U's value was 8 to 34% above HSE06's in seven magnets, and 81% in one with a narrow gap, so it doesn't compare well with another crystal's in HSE06.", "The second strongest line, at 757 cm⁻¹, is 87% as strong as the strongest, so a small error could make them change places.", "The Born charges, as means over directions and each element's atoms, are 0.19 for Cu, 4.04 for Cr and −1.54 for O. A line's dipole needn't follow from the mean Born charges, since their principal values run from −1.97 to 1.29 for Cu, from 1.90 to 5.66 for Cr and from −5.66 to 0.47 for O."]}, "run_times": {"this_property": ["r²SCAN+U finite-difference Γ-point phonons with their ground state (12 atoms, 288 k-points, spin-polarised): 10 min on 16 vCPUs (Intel Xeon).", "r²SCAN+U single point with Berry-phase polarisation, 23 runs (12 atoms, 384 k-points, spin-polarised): 14 to 87 s each on 16 vCPUs, summing to 16 min.", "HSE06 single point (12 atoms, 60 k-points, spin-polarised): 7.0 min on 16 vCPUs (Intel Xeon).", "HSE06 DFPT permittivity and Born charges with their ground state, stopped by an error, 2 runs (12 atoms, 60 k-points, spin-polarised): 4.6 to 5.6 min each on 32 vCPUs.", "PBEsol+U single point, 9 runs (12 atoms, spin-polarised): from 6 s (75 k-points) to 36 s (288 k-points) on 4 vCPUs, summing to 2.2 min.", "PBEsol+U search for the lowest filling of the orbitals, 2 runs (12 atoms, 18 k-points, spin-polarised, light settings): 7 to 45 s each on 4 vCPUs.", "PBEsol+U single point with band energies, 3 runs (12 atoms, 288 k-points, spin-polarised): from 13 s (bands at 30 k-points) to 21 s (bands at 271 k-points) on 16 vCPUs (Intel Xeon), summing to 48 s.", "PBEsol+U DFPT permittivity and Born charges with their ground state (12 atoms, 288 k-points, further k-points of its own for the field's response, spin-polarised): 82 s on 16 vCPUs (Intel Xeon).", "Together these used 15 vCPU-hours."]}}